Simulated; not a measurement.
{"formula": "IrV3O9", "space_group": "C2/c", "property": "point defect", "of": {"defect": "V on Ir's site"}, "method": {"name": "HSE06 supercell at one k-point, with the atoms held where r²SCAN left them after a search in PBEsol, and corrected for its size", "program": "VASP 6.6.1, with our DFT code for the band gap and the permittivities, and pydefect 0.10.1 for the correction"}, "notes": ["Charges from +2 to −2 were calculated, in a supercell of 78 atoms whose images lie 10.1 Å apart. There, at one mean-value k-point, away from Γ, VASP relaxed 27 defect structures with PBEsol, and then, with r²SCAN, the best at each charge that the defect held. A relaxation stops, often at its first step in the second functional, once it is predicted to gain under 4 meV more in the first or 8 meV in the second, and that gain is counted. One that runs out of steps may have up to 50 meV left. The size correction (after Kumagai and Oba) uses a static permittivity of 10.7 to 13.1 by axis.", "Only the nearest neighbours are listed, so longer bonds may be left out."], "caution": "Some of these results are doubtful; see the notes after them.", "structure": {"cell": {"a": 14.072, "b": 6.981, "c": 10.053, "beta": 126}, "sites": [["Ir", "4c", 0.25, 0.25, 0], ["V", "4e", 0, 0.4746, 0.25], ["V", "8f", 0.1221, 0.1002, 0.1814], ["O", "4a", 0, 0, 0], ["O", "8f", 0.0732, 0.327, 0.1953], ["O", "8f", 0.1026, 0.3922, 0.9095], ["O", "8f", 0.1619, 0.0392, 0.8418], ["O", "8f", 0.2314, 0.1254, 0.1613]], "relaxed_in": "r²SCAN", "starting_structure": "a calculated one from the Alexandria database"}, "values": {"host_band_gap_eV": 1.67, "stable_charges": [1, 0], "further_charges_may_be_stable": true, "transition_levels": [{"charges": "+1/0", "above_valence_band_eV": 0.44, "below_conduction_band_eV": 1.23}]}, "ground_state": {"method": "r²SCAN", "program": "our DFT code", "energy_above_hull_meV_per_atom": 4, "magnetic_order": "none"}, "notes_on_the_results": {"notes": ["VASP then ran HSE06 on four of the defect's structures and on the perfect cell, with the atoms held. Those are the states that were stable in r²SCAN or might become so, with any other spin that lay lowest in PBEsol but that neither of the two could hold, and the hybrid hasn't tested any other charge. The valence-band top is the perfect cell's highest level, moved by r²SCAN's step from its k-point to the true top, and the gap of 1.7 eV is HSE06's by our DFT code. These values leave out spin–orbit coupling, which narrows the ground state's gap by 0.07 eV.", "As the Fermi level rises through the gap, the defect's charge goes from +1 to 0. (+1/0) lies 0.44 eV above the valence-band top and 1.23 eV below the conduction-band bottom. No negative state was found to be stable in the gap.", "Counting from the valence-band top, the study from r²SCAN's energies, in the same gap, has (+2/+1) at 0.06 eV; (+1/0) at 0.69 eV.", "At a charge of +1, with one unpaired electron and 74% of the atoms' spin on one V, it has 6 O at 1.88 to 1.94 Å, where Ir had 6 O at 1.98 Å. At a charge of 0, with two unpaired electrons and 69% of the atoms' spin on one V, it has 6 O at 1.91 to 1.99 Å, where Ir had 6 O at 1.98 Å.", "At a charge of +1, HSE06 leaves a force of 0.8 eV/Å, net of any in the perfect cell, on an atom, so that state might gain up to some tenths of an eV by relaxing.", "Where V has a partly filled d or f shell, its levels are less sure, since its structures and spins come from semilocal functionals, and a hybrid too can misplace such a shell. At a charge of −2 a state with two unpaired electrons lay lowest in PBEsol, but had some of its charge in a band. So the one that was kept, with no unpaired electrons, may be an excited state, and that charge more stable than it seems.", "These further numbers aren't settled. A state at a charge of −2 isn't counted, since a carrier is held only weakly or loosely, and a distortion that wasn't calculated might trap it. If it is counted, then by HSE06's own states, at +2, +1, 0 and −2, (0/−2) lies 0.11 eV below the conduction-band bottom. The energy of so spread an electron depends on the cell. At its one k-point, the perfect crystal's lowest empty level lies 0.00 eV above the conduction-band bottom, and the electron gains up to 0.11 eV by exchange with itself.", "The remaining notes are on the crystal's structure and ground state.", "In our tests on compounds of Rh, Ir, Pd, Pt or Au with oxygen or a halogen, so narrow a gap in r²SCAN was typically 45 to 65% narrower than HSE06's, which may itself be too wide."], "on_the_method": {"known_error": "This sort of defect wasn't checked systematically, but donors' levels deeper than 0.1 eV were 0.3 eV from measured ones on average, and anion vacancies' 0.5 eV."}}, "run_times": {"this_property": ["Our DFT code, r²SCAN single point (26 atoms, 30 k-points): 15 s on 4 vCPUs (Intel Xeon).", "Our DFT code, HSE06 single point with band energies (26 atoms, 45 k-points, bands at 3 k-points): 7.9 min on 16 vCPUs (Intel Xeon).", "Our DFT code, r²SCAN single point with band energies (26 atoms, 60 k-points, bands at 4 k-points): 13 s on 16 vCPUs (Intel Xeon).", "Our DFT code, r²SCAN DFPT Γ-point phonons, permittivity and Born charges with their ground state (26 atoms, 60 k-points, further k-points of its own for the field's response): 5.2 min on 16 vCPUs (Intel Xeon).", "pydefect, finite-size charge corrections, 28 runs: 2 to 3 s each on 4 vCPUs, summing to 70 s.", "Its runs, timed or not, include those on the perfect crystal, and the semilocal search for the defect's structures."]}}